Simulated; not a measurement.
{"formula": "Bi2O3", "space_group": "Pbcn", "property": "Seebeck coefficient against doping and temperature", "of": {"carriers": "electrons"}, "method": {"name": "Boltzmann equation at a constant relaxation time, on r²SCAN's bands with spin–orbit coupling", "program": "The DFT code and BoltzTraP2 26.3.1", "known_error": "In our only tests with gaps over 1 eV in r²SCAN, on three oxides and TiCoSb, whose gaps reach 2.2 eV, it fell short of all 14 measured coefficients, typically by a third. Our checks add no k-points between the lines that a note describes, so a value can occasionally be off by several times what they show, above all where many bands cross near an edge, as in a supercell."}, "notes": ["Each mass is that of one parabolic band with as many electrons and the same conductivity or Seebeck coefficient.", "The values without an axis are for grains of all orientations side by side.", "While one sign of carrier conducts, the coefficient depends on how the relaxation time changes with energy, and not on its length. The second set of values has scattering in proportion to the density of states, which in doped crystals missed measurements by more, nearly always falling short, and sometimes had the wrong sign.", "The highest power factor is sought among the dopings of 10¹⁷ to 10²¹ per cm³ that give the coefficient the carriers' own sign, and leave the Fermi level within 0.5 eV of the gap.", "Doping only moves the Fermi level in the static crystal's bands, which is crude at 10²¹ per cm³. Phonon drag and polarons are left out, and whether the crystal can be so doped or so heated isn't calculated.", "The remaining notes are on the crystal's structure and ground state.", "With spin–orbit coupling a gap in r²SCAN is usually too narrow, so it needn't be nearer the real one than the gap without."], "structure": {"cell": {"a": 12.097, "b": 5.287, "c": 5.511}, "sites": [["Bi", "8d", 0.1248, 0.2052, 0.0533], ["O", "4c", 0, 0.9538, 0.25], ["O", "8d", 0.2006, 0.1166, 0.4098]], "relaxed_in": "r²SCAN", "starting_structure": "a calculated one from the Alexandria database"}, "values": {"net_doping_per_cm3": [1e+18, 1e+19, 1e+20, 1e+21], "seebeck_coefficient_microvolt_per_K": {"300 K": [-442, -248, -88, -21], "600 K": [-531, -334, -152, -42], "900 K": [-585, -388, -199, -63]}, "seebeck_coefficient_with_scattering_by_density_of_states_microvolt_per_K": {"300 K": [-399, -208, -59, 5], "600 K": [-482, -286, -107, 8], "900 K": [-529, -331, -142, 4]}, "seebeck_coefficient_by_axis_microvolt_per_K": {"a": {"300 K": [-440, -246, -86, 9], "600 K": [-526, -329, -145, 4], "900 K": [-572, -374, -182, -10]}, "b": {"300 K": [-451, -257, -94, -37], "600 K": [-544, -348, -166, -65], "900 K": [-607, -410, -222, -86]}, "c": {"300 K": [-440, -246, -86, -30], "600 K": [-529, -333, -152, -57], "900 K": [-588, -391, -204, -81]}}, "conductivity_over_relaxation_time_1e18_per_ohm_m_s": {"300 K": [0.044, 0.44, 4.3, 29], "600 K": [0.043, 0.42, 4.1, 27], "900 K": [0.04, 0.39, 3.8, 25]}, "conductivity_over_relaxation_time_by_axis_1e18_per_ohm_m_s": {"a": {"300 K": [0.059, 0.58, 5.5, 25], "600 K": [0.055, 0.55, 5.2, 23], "900 K": [0.049, 0.49, 4.6, 21]}, "b": {"300 K": [0.024, 0.24, 2.5, 26], "600 K": [0.025, 0.25, 2.5, 25], "900 K": [0.025, 0.25, 2.5, 23]}, "c": {"300 K": [0.05, 0.5, 4.7, 35], "600 K": [0.048, 0.47, 4.5, 34], "900 K": [0.044, 0.44, 4.3, 32]}}, "fermi_level_above_the_conduction_band_bottom_eV": {"300 K": [-0.07, 0.0, 0.11, 0.43], "600 K": [-0.19, -0.07, 0.09, 0.42], "900 K": [-0.34, -0.16, 0.05, 0.4]}, "conductivity_mass_in_electron_masses": {"300 K": [0.64, 0.64, 0.66, 0.98], "600 K": [0.66, 0.66, 0.69, 1.0], "900 K": [0.71, 0.71, 0.74, 1.1]}, "seebeck_mass_in_electron_masses": {"300 K": [0.67, 0.67, 0.66, 0.69], "600 K": [0.67, 0.67, 0.67, 0.71], "900 K": [0.68, 0.68, 0.69, 0.72]}, "highest_power_factor_over_relaxation_time_1e10_W_per_m_K2_s": {"300 K": 3.6, "600 K": 9.5, "900 K": 16}, "doping_at_that_power_factor_per_cm3": {"300 K": 4e+19, "600 K": 1e+20, "900 K": 2e+20}, "seebeck_coefficient_at_that_power_factor_microvolt_per_K": {"300 K": -136, "600 K": -139, "900 K": -145}, "gap_of_these_bands_eV": 2.29}, "ground_state": {"method": "r²SCAN", "program": "dft", "energy_above_hull_meV_per_atom": 6, "magnetic_order": "none"}, "notes_on_the_results": {"notes": ["The bands have a gap of 2.29 eV, against a gap of 2.39 eV without spin–orbit coupling.", "The sums count the calculated bands' states within 1.2 eV of the band edges, with BoltzTraP2's limit on the Fermi function's argument (fd._FD_XMAX) set to 60. For the second set, our script finds the mean squared velocity at each energy in bins of 0.005 meV, on up to eight randomly shifted k-meshes.", "BoltzTraP2 interpolated the bands from 343 k-points that symmetry leaves distinct, and misses further points near the edges by about 2 meV. The crystal's lattice planes lie up to 12.1 Å apart, so each k-point near a band edge was put on a line of 12 across the zone, at right angles to those planes. As a check, the sums were repeated with lines of half as many, and with a Fourier series that is smoother from one line to the next, each time with other random shifts. That changes the given tables of Seebeck coefficients and conductivities by 1% or less, with a coefficient's size taken as at least 86 μV/K and at most 500.", "The remaining notes are on the crystal's structure and ground state.", "The crystal lies 6 meV per atom above another structure of this formula, a measured one (COD 1526458) in space group P2_1/c.", "Without spin–orbit coupling, a wide gap in r²SCAN of an oxide of Bi is typically within about 10% of the measured edge of absorption."]}, "run_times": {"this_property": ["r²SCAN+SOC single point with band energies, 3 runs (20 atoms, 24 k-points): from 25 s (bands at 56 k-points) to 84 s (bands at 81 k-points) on 16 vCPUs, summing to 2.6 min.", "r²SCAN+SOC single point with band energies, 2 runs (20 atoms, 24 k-points, bands at 106 k-points): 2.9 to 5.5 min each on 16 vCPUs (Intel Xeon).", "BoltzTraP2, band interpolation and Boltzmann transport, 3 runs (20 atoms, 13 bands): from 23 s to 37 s (both of those: 343 irreducible k-points) on 4 vCPUs (AMD EPYC), summing to 88 s.", "Together these used 3.0 vCPU-hours."]}}